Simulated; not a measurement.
{"formula": "La2ZnGa", "space_group": "P4/mmm", "property": "Bader charges", "method": {"name": "r²SCAN, with Bader's analysis of the density", "program": "our DFT code", "known_error": "In our tests on over 100 crystals, our DFT code's and VASP's mean charges of an element differed by 0.01 e in the median, and by about 0.3 e at most, in perchlorates, where our DFT code's match a calculation with all the electrons."}, "notes": ["A Bader charge is not an oxidation state: in a salt it's usually smaller, and in an alloy it also counts how the atoms share the space.", "Our own script averages the atoms' charges, and gives any maximum of the density on a bond between two like atoms of a non-metal or metalloid to those atoms.", "Electrons between the atoms, as in an electride, count as an atom's unless the density has a maximum there."], "caution": "The crystal's structure or ground state is in some doubt; see the notes after the results.", "values": {"mean_charges_e": {"La": 1.18, "Zn": -1.06, "Ga": -1.29}, "mean_basin_volumes_Å3": {"La": 25.2, "Zn": 27.4, "Ga": 29.1}}, "structure": {"cell": {"a": 3.743, "c": 7.631}, "sites": [["La", "2g", 0, 0, 0.2532], ["Zn", "1c", 0.5, 0.5, 0], ["Ga", "1d", 0.5, 0.5, 0.5]], "relaxed_in": "r²SCAN", "starting_structure": "a calculated one from the Alexandria database"}, "ground_state": {"method": "r²SCAN", "program": "our DFT code", "energy_above_hull_meV_per_atom": 41, "magnetic_order": "none"}, "notes_on_the_results": {"notes": ["The remaining notes are on the crystal's structure and ground state.", "Another structure of this formula, one from the Materials Project in space group Fm-3m, lies 16 meV per atom below the crystal."]}, "run_times": {"this_property": ["Our DFT code, r²SCAN single point with Bader charges (4 atoms, 1,960 k-points): 29 s on 4 vCPUs (Intel Xeon)."]}}